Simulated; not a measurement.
{"formula": "Sr4Ta2O9", "space_group": "P6_3/m", "property": "relaxed structure and formation energy", "method": {"name": "r²SCAN", "program": "dft", "known_error": "On oxides and halides in our tests, it missed measured formation enthalpies by 0.07 eV per atom and volumes by 1% on average. Its competing phases and elements may have used any of our builds. Put on one zero, their energies agreed within 0.13 meV per atom in nine of ten, but about one magnetic run in fifty ended in another state."}, "notes": ["A learned potential took the relaxation's first steps, and DFT finished it. No distortion of lower symmetry was looked for, except any that an order of spins or orbitals brings, so the crystal may be unstable against one.", "The values with spin–orbit coupling rest on a further run, with no atom moved. All the others leave it out.", "The hull is built from a list of measured and predicted phases of these elements, in the same method. Most of those were relaxed by a learned potential and then loosely by DFT, which in a few left the potential's cell as it was.", "In our tests the cohesive energies of 22 transition metals missed by 0.4 eV per atom on average, and a compound carries its elements' errors in proportion.", "A label such as Sr1 counts that element's sites, in the structure's order.", "The formation energy is relative to fcc Sr (ferromagnetic in r²SCAN, unlike the real metal; the moments lower that metal by about 8 meV per Sr atom), bcc Ta and O₂ molecules.", "In a wide-gap oxide of Ti, V, Nb, Ta, Mo or W, the gap in r²SCAN is typically 0 to 15% below the measured edge of absorption, by our tests."], "values": {"formation_energy_eV_per_atom": -3.269, "energy_above_hull_meV_per_atom": 7, "cohesive_energy_eV_per_atom": 6.51, "band_gap_eV": 4.88, "gap_is_direct": false, "least_direct_gap_eV": 4.95, "density_g_per_cm3": 6.04, "volume_Å3_per_atom": 15.69, "magnetic_order": "none", "formation_energy_with_spin_orbit_eV_per_atom": -3.267, "band_gap_with_spin_orbit_eV": 4.85, "least_direct_gap_with_spin_orbit_eV": 4.92, "dimensions_of_bonding": 3, "is_polar": false, "nearest_neighbours_Å": {"Ta–O": 1.89, "Sr–O": 2.46}, "neighbours": {"Sr1": "9 O (3 at 2.54 and 6 at 2.97 Å) [3 more O at 3.36 Å]", "Sr2": "6 O at 2.47 Å [SrO₆ octahedron, angles 82 to 98°]", "Sr3": "6 O (3 at 2.46 and 3 at 2.63 Å)", "Ta": "6 O (3 at 1.89 and 3 at 2.15 Å) [TaO₆ octahedron, uneven bonds, angles 77 to 103°]", "O1": "2 Ta at 2.15 Å (88° apart) and 3 Sr (1 at 2.54 and 2 at 2.63 Å)", "O2": "1 Ta at 1.89 Å and 3 Sr (1 at 2.46, 1 at 2.47 and 1 at 2.97 Å)"}, "shortest_distances_of_other_pairs_Å": {"Ta–Ta": 2.99, "Sr–Ta": 3.41, "Sr–Sr": 3.53}, "lowest_mixture_of_other_formulas": [{"formula": "Sr6Ta2O11", "space_group": "P1", "share_of_atoms": 0.543, "formation_energy_eV_per_atom": -3.219, "structure_is_by_analogy": true}, {"formula": "Sr5Ta4O15", "space_group": "P-3c1", "share_of_atoms": 0.457, "formation_energy_eV_per_atom": -3.329, "structure_is_from": "the Materials Project"}], "energy_above_that_mixture_meV_per_atom": 0}, "measured": ["Measured on Sr4Ta2O9 (cubic): band gap 4.81 eV (powder)."], "structure": {"cell": {"a": 5.886, "c": 15.69}, "sites": [["Sr", "2a", 0, 0, 0.25], ["Sr", "2b", 0, 0, 0], ["Sr", "4f", "1/3", "2/3", 0.1374], ["Ta", "4f", "1/3", "2/3", 0.6548], ["O", "6h", 0.4496, 0.04, 0.25], ["O", "12i", 0.0823, 0.3505, 0.6029]], "relaxed_in": "r²SCAN", "before_relaxation": {"source": "a calculated one from the Materials Project", "space_group": "P-1", "cell": {"a": 5.949, "b": 5.954, "c": 15.841, "alpha": 89.95, "beta": 89.97, "gamma": 60.04}, "sites": [["Sr", "1a", 0, 0, 0], ["Sr", "1b", 0, 0, 0.5], ["Sr", "2i", 0.0008, 0.9979, 0.2444], ["Sr", "2i", 0.3326, 0.3364, 0.368], ["Sr", "2i", 0.3337, 0.3309, 0.1439], ["Ta", "2i", 0.3327, 0.3351, 0.8403], ["Ta", "2i", 0.3352, 0.3305, 0.6501], ["O", "2i", 0.0423, 0.5552, 0.7461], ["O", "2i", 0.0786, 0.2734, 0.599], ["O", "2i", 0.0809, 0.2696, 0.8931], ["O", "2i", 0.2672, 0.6529, 0.8926], ["O", "2i", 0.2832, 0.6354, 0.5943], ["O", "2i", 0.3487, 0.9161, 0.1072], ["O", "2i", 0.3549, 0.9269, 0.4023], ["O", "2i", 0.4051, 0.0408, 0.7471], ["O", "2i", 0.446, 0.5945, 0.2543]]}}, "notes_on_the_results": {"notes": ["The crystal's relaxation began in space group P-1 with 30 atoms in the primitive cell, and ended within 0.03 Å of the higher symmetry of space group P6_3/m.", "Through its 9 O, Sr1 shares faces with 2 Sr, and edges with 6 Sr and 6 Ta. Through its 6 O, Sr2 shares faces with 2 Sr, and corners with 6 Sr (Sr–O–Sr 110°) and 6 Ta. Through its 6 O, Sr3 shares a face with 1 Sr, edges with 3 Sr and 3 Ta, and corners with 3 Sr (Sr–O–Sr 110°) and 3 Ta. Through its 6 O, Ta shares a face with 1 Ta, edges with 6 Sr, and corners with 6 Sr.", "The crystal lies 7 meV per atom above another structure of this formula, one from Alexandria in space group P2_1/c. That structure has a formation energy of −3.276 eV per atom and 14.4 Å³ per atom, and is listed with 60 atoms in its primitive cell. On its own mesh of k-points, that structure's gap is 4.2 eV in r²SCAN.", "No moments survive from a start with parallel spins.", "The band gap is indirect, from M to Γ. The least direct gap lies at Γ."]}, "run_times": {"relaxation_and_ground_state": ["The learned potential PET-MAD, first guess at the structure, which DFT may not use (30 atoms): 11 s on 4 vCPUs (Intel Xeon).", "r²SCAN single point (30 atoms, 24 k-points, spin-polarised): 15 s on 16 vCPUs (AMD EPYC).", "r²SCAN single point (30 atoms, 16 k-points): 20 s on 4 vCPUs (AMD EPYC).", "r²SCAN relaxation, 2 runs (30 atoms): 19 s (112 k-points, 2 steps) and 25 s (24 k-points, 9 steps) on 16 vCPUs (AMD EPYC).", "r²SCAN single point with band energies, 2 runs (30 atoms, 24 k-points): 12 s (bands at 43 k-points) and 25 s (bands at 101 k-points) on 16 vCPUs (AMD EPYC).", "r²SCAN+SOC single point with band energies (30 atoms, 16 k-points, bands at 10 k-points): 24 s on 16 vCPUs (AMD EPYC).", "Together these used 34 vCPU-minutes."]}}